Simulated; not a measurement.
{"formula": "LiAlTe2", "space_group": "I-42d", "property": "point defect", "of": {"defect": "Si on Al's site"}, "method": {"name": "DD-RSH-CAM supercell at one k-point, with the atoms held where r²SCAN+rVV10 left them after a search in PBEsol, and corrected for its size", "program": "VASP 6.6.1, with our DFT code for the band gap and the permittivities, and pydefect 0.10.1 for the correction", "known_error": "Seventeen donors' levels were 0.19 eV from measured ones on average, but the six deeper than 0.1 eV were 0.4 off and the worst 1.7."}, "notes": ["Charges from +1 to −3 were calculated, in a supercell of 48 atoms whose images lie 11.6 Å apart. There, at one mean-value k-point, away from Γ, VASP relaxed 22 defect structures with PBEsol, and then, with r²SCAN+rVV10, the best at each charge that the defect held. A relaxation stops, often at its first step in the second functional, once it is predicted to gain under 4 meV more in the first or 8 meV in the second, and that gain is counted. One that runs out of steps may have up to 50 meV left. The size correction (after Kumagai and Oba) uses a static permittivity of 7.4 to 8.0 by axis.", "Only the nearest neighbours are listed, so longer bonds may be left out.", "The remaining notes are on the crystal's structure and ground state.", "The gap in r²SCAN+rVV10 is typically 20 to 30% too narrow, by our tests.", "With spin–orbit coupling a gap in r²SCAN+rVV10 is usually too narrow, so it needn't be nearer the real one than the gap without."], "caution": "Some of these results are doubtful; see the notes after them.", "values": {"host_band_gap_eV": 3.54, "stable_charges": [1, 0, -1], "transition_levels": [{"charges": "+1/0", "above_valence_band_eV": 2.24, "below_conduction_band_eV": 1.3}, {"charges": "0/-1", "above_valence_band_eV": 2.44, "below_conduction_band_eV": 1.1}]}, "structure": {"cell": {"a": 6.35, "c": 11.766}, "sites": [["Li", "4a", 0, 0, 0], ["Al", "4b", 0, 0, 0.5], ["Te", "8d", 0.2669, 0.25, 0.125]], "relaxed_in": "r²SCAN+rVV10", "starting_structure": "a measured one from the Crystallography Open Database"}, "ground_state": {"method": "r²SCAN+rVV10", "program": "our DFT code", "energy_above_hull_meV_per_atom": 0, "magnetic_order": "none"}, "notes_on_the_results": {"notes": ["VASP then ran DD-RSH-CAM on five of the defect's structures and on the perfect cell, with the atoms held. Those are the states that were stable in r²SCAN or might become so, and the hybrid hasn't tested any other charge. The valence-band top is the perfect cell's highest level, moved by r²SCAN's step from its k-point to the true top, and the gap of 3.5 eV is DD-RSH-CAM's by our DFT code. These values leave out spin–orbit coupling, which narrows the ground state's gap by 0.22 eV. DD-RSH-CAM's share of exact exchange falls from 100% at short range to 18% at long range, which is the inverse of the crystal's electronic permittivity, and is half way between at 0.4 Å.", "As the Fermi level rises through the gap, the defect's charge goes from +1 to 0, then −1. (+1/0) lies 2.24 eV above the valence-band top and 1.30 eV below the conduction-band bottom. (0/−1) lies 2.44 eV above the valence-band top and 1.10 eV below the conduction-band bottom.", "Counting from the valence-band top, the study from r²SCAN+rVV10's energies, in HSE06's gap of 3.1 eV, has (+1/0) at 1.88 eV; (0/−1) at 2.09 eV. That puts (+1/0) 1.20 eV and (0/−1) 0.99 eV below HSE06's conduction-band bottom.", "At a charge of +1, it has 4 Te at 2.54 Å, where Al had 4 Te at 2.62 Å. At a charge of 0, with one unpaired electron and 88% of the atoms' spin on one Si and four Te, it has 4 Te at 2.65 Å, where Al had 4 Te at 2.62 Å. At a charge of −1, it has 3 Te at 2.63 to 2.66 Å, 2 Li at 2.93 to 3.16 Å and 1 Al at 3.19 Å, where Al had 4 Te at 2.62 Å (of which 1 Te is now 4.29 Å away), and lies 1.9 Å off the site.", "The charge 0 is stable by only 0.10 eV, which is within this method's error, so it may not be stable at all."]}, "run_times": {"this_property": ["Our DFT code, r²SCAN DFPT permittivity and Born charges with their ground state (8 atoms, 75 k-points, further k-points of its own for the field's response): 39 s on 4 vCPUs (Intel Xeon Platinum 8488C).", "Our DFT code, RPA@r²SCAN dielectric matrix at one q-point with its ground state (8 atoms, 4 k-points, 990 empty bands, 150 eV screening cutoff): 26 s on 16 vCPUs (AMD EPYC).", "Our DFT code, DD-RSH-CAM single point (8 atoms, 75 k-points): 28 s on 16 vCPUs (AMD EPYC).", "Our DFT code, DD-RSH-CAM's screened stand-in single point with band energies (8 atoms, 75 k-points, bands at 4 k-points): 70 s on 16 vCPUs (AMD EPYC).", "Our DFT code, r²SCAN single point, 2 runs (8 atoms): 8 s (36 k-points) and 10 s (200 k-points) on 4 vCPUs (AMD EPYC).", "Our DFT code, r²SCAN single point with band energies, 2 runs (8 atoms, 36 k-points): 7 s (bands at 10 k-points) and 14 s (bands at 49 k-points) on 4 vCPUs (AMD EPYC).", "Our DFT code, HSE06 single point with band energies (8 atoms, 75 k-points, bands at 4 k-points): 49 s on 16 vCPUs (AMD EPYC).", "Our DFT code, r²SCAN single point with band energies (8 atoms, 75 k-points, bands at 4 k-points): 7 s on 4 vCPUs (AMD EPYC).", "Our DFT code, r²SCAN DFPT Γ-point phonons, permittivity and Born charges with their ground state (8 atoms, 75 k-points, further k-points of its own for the field's response): 36 s on 16 vCPUs (AMD EPYC).", "pydefect, finite-size charge corrections, 27 runs: 2 to 3 s each on 4 vCPUs (AMD EPYC), summing to 72 s.", "Its runs, timed or not, include those on the perfect crystal, and the semilocal search for the defect's structures."]}}